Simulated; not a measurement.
{"formula": "BeNiGe2O6", "space_group": "C2/c", "property": "effective masses", "method": {"name": "r²SCAN+U without spin–orbit coupling or phonons, as the bare bands' conductivity masses, averaged over each edge's carriers at 300 K", "program": "The DFT code and BoltzTraP2 26.3.1"}, "notes": ["A carrier's mass is the harmonic mean over directions.", "The distance to the next band is the least at one k-point, among the states within 0.1 eV of the edge.", "The moments are held in their order, which a real crystal may have lost at 300 K. Another order, even of nearly the same energy, can halve or double a heavy mass.", "Values are capped at 50 mₑ. A heavier mass is only rough, and the interpolation's noise can make it far too light.", "These masses can depend strongly on the U, and with the same U two codes differed by a quarter in one of our tests. Real carriers in such a crystal may hop as small polarons, which are left out.", "The remaining notes are on the crystal's structure and ground state.", "In our tests on oxides of divalent Mn or Ni, the gap in r²SCAN with a U was mostly too narrow, by up to 1.8 eV.", "r²SCAN+U can choose the wrong magnetic order, or give one to a crystal that really has none."], "caution": "Some of these results are doubtful; see the notes after them.", "structure": {"cell": {"a": 9.569, "b": 9.308, "c": 5.211, "beta": 111.2}, "sites": [["Be", "4e", 0, 0.1906, 0.25], ["Ni", "4e", 0, 0.8988, 0.25], ["Ge", "8f", 0.1873, 0.4075, 0.699], ["O", "8f", 0.1025, 0.2477, 0.5587], ["O", "8f", 0.1138, 0.0845, 0.1616], ["O", "8f", 0.1357, 0.4423, 0.9831]], "relaxed_in": "r²SCAN+U (U = 2.4 eV on Ni)", "starting_structure": "a calculated one from the Alexandria database"}, "values": {"electron_mass_mₑ": 0.41, "electron_masses_by_direction_mₑ": {"at 2° from the normal to the ab plane": 0.47, "across that direction": 0.39}, "electron_density_of_states_mass_mₑ": 0.41, "effective_density_of_conduction_states_at_300_K_per_cm3": 6.5e+18, "distance_to_the_next_conduction_band_of_its_spin_eV": 0.35, "hole_mass_mₑ": 9.5, "hole_masses_by_direction_mₑ": {"along c": 3.7, "normal to the bc plane": 31, "along b": "over 50"}, "hole_density_of_states_mass_mₑ": 7.5, "effective_density_of_valence_states_at_300_K_per_cm3": 5.2e+20, "distance_to_the_next_valence_band_of_its_spin_eV": 0.13}, "ground_state": {"method": "r²SCAN+U", "program": "dft", "energy_above_hull_meV_per_atom": 66, "magnetic_order": "antiferromagnetic", "kind_of_order_is_decided_in_this_method": false}, "notes_on_the_results": {"notes": ["Holes: 3.73 mₑ along c, 31.1 normal to the bc plane and 70 along b, with a harmonic mean of 9.54. Their density-of-states mass, with all bands and valleys, is 7.53 mₑ. At the edge's own wavevector, the next band of its spin lies 0.34 eV lower. Among the states within 0.1 eV of the edge, that vertical distance falls to about 0.13 eV.", "The magnetic cell is twice as large as the crystal's primitive cell. That folds the bands, so the next band can be the same one, brought from another wavevector.", "The remaining notes are on the crystal's structure and ground state.", "The magnetic order is undecided, since the lowest states are too close to rank with confidence.", "The gap depends on the order: in r²SCAN+U and on the same k-points, another state, with a net moment of 2.0 μB per formula unit, has a gap that is 0.08 eV narrower."], "on_the_method": {"known_error": "We have no test on magnets or on bands as narrow as its holes', whose masses depend strongly on the functional and the U, and whose real carriers often hop as small polarons."}}, "run_times": {"this_property": ["r²SCAN+U single point with band energies, 8 runs (40 atoms, 80 k-points, spin-polarised): from 53 s (bands at 32 k-points) to 3.0 min (bands at 221 k-points) on 16 vCPUs, summing to 14 min.", "BoltzTraP2, band interpolation and Boltzmann transport (40 atoms, 12 bands, 397 irreducible k-points): 19 s on 4 vCPUs (Intel Xeon).", "Together these used 3.8 vCPU-hours."]}}